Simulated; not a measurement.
{"formula": "YHg", "space_group": "Pm-3m", "property": "optical response and colour of a metal", "method": {"name": "r²SCAN", "program": "dft", "known_error": "In our tests on 21 metals, its reflectance near 633 nm missed the measured one by 4 percentage points in the median, but by 19 to 28 in copper, TiN and AuAl₂, and in an earlier test by 38 in VN."}, "notes": ["The spectrum is that of independent particles, without local fields or spin–orbit coupling. The free electrons' damping isn't calculated, but taken as 0.1 eV. The transitions between bands are smeared by 0.1 eV, and their lifetimes, which would smooth peaks and dips, are left out.", "A reflectance is a flat surface's at normal incidence, and the colour is that of its mirror reflection in daylight. They and ε are means over polarisations. The film is free-standing and has that mean ε, and the sunlight is AM1.5G. The sphere is far smaller than the wavelength, and a value for a range is a mean over photon energy. The dip is the lowest clear local minimum from 390 to 750 nm, and its place is only rough.", "The lowest plasmon is taken as the first energy at which ε₁ rises through zero with an ε₂ under 2, or under 5 if that zero is sharp. The strongest peak of energy loss can lie far higher."], "values": {"unscreened_plasma_energy_of_free_electrons_eV": 4.86, "lowest_plasmon_eV": 7.22, "interband_onset_eV": null, "reflectance_percent": {"450 nm": 53, "550 nm": 49, "633 nm": 48, "650 nm": 48}, "permittivity_at_633_nm": {"ε1": 2.9, "ε2": 17}, "dip_in_reflectance": {"wavelength_nm": 670, "reflectance_percent": 48}, "interband_ε2": {"0.5 eV": 15, "0.75 eV": 8.9, "1 eV": 12, "1.25 eV": 15, "1.5 eV": 18, "2 eV": 17, "3 eV": 12, "5 eV": 6.5}, "colour_CIELAB": {"L*": 76, "a*": 1, "b*": -3, "C*": 4}, "sunlight_absorbed_by_an_opaque_piece_percent": 46, "daylight_through_a_10_nm_film_percent": 27, "absorption_of_a_small_sphere_in_water_um2_per_um3": {"400 to 700 nm": 16, "700 to 1350 nm": 7.8}, "mean_interband_ε2_from_800_to_2500_nm": 13}, "structure": {"cell": {"a": 3.705}, "sites": [["Y", "1a", 0, 0, 0], ["Hg", "1b", 0.5, 0.5, 0.5]], "relaxed_in": "r²SCAN", "starting_structure": "a measured one from the Crystallography Open Database"}, "ground_state": {"method": "r²SCAN", "program": "dft", "energy_above_hull_meV_per_atom": 0, "magnetic_order": "none"}, "notes_on_the_results": {"notes": ["The mean ε₁ first rises through zero at 1.14 eV, but with an ε₂ of 17 that is too damped to count as a plasmon. The lowest zero that is sharp, or has little loss, is the plasmon at 7.22 eV.", "Up to 8 eV, the mean ε₂ of the transitions between bands has local peaks of 18 at 1.5 eV and 7.8 at 5.7 eV. It is already over 1 at 0.3 eV, the lowest energy that is looked at, so no onset is given. A clear window, in which it stays under 1 just above the plasmon, is looked for only where the plasmon lies under 5 eV.", "Between 0.5 and 5 eV, a small sphere of it in water absorbs with its most prominent peak at 4.19 eV, where its cross-section for each volume is 82 μm² per μm³ and ε is −2.0 + 5.0i. The sphere's plasmon needs ε₁ near −3.5 and a small ε₂."]}, "run_times": {"this_property": ["r²SCAN single point with independent-particle optics (2 atoms, 1,372 k-points, 20 empty bands): 18 s on 4 vCPUs (AMD EPYC)."]}}